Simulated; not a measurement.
{"material": "amorphous SiO₂/largely crystalline HfO₂ with an oxide layer of 50% Al and 50% Ra", "family": "dipole layers between amorphous silica and largely crystalline hafnia", "design": {"dopant": "Ra", "codopant": "Al", "share": 50}, "added_cations_1e14_per_cm2": {"Al": 3.63, "Ra": 3.63}, "method": "Learned potentials made this structure. NEP89 quenched the two films, and PET-MAD relaxed them, and then, with every mass set to 25 u, melted the middle of the stack at 5000 K, held it at 3200 K for 4.5 ps, cooled it to 1400 K in 9 ps and then to 100 K, and relaxed it. r²SCAN at 500 eV (PAW, Γ point, dipole correction) then relaxed it for up to 12 steps, towards 0.12 eV/Å. Atoms tagged 0 stayed where the potentials put them, and those tagged 2 moved as one body. The undoped stacks' and crystalline oxides' values were calculated beforehand in the DFT code, with the same PAW files. A threshold shift is the vacuum step of a blank, which is the same stack with a layer of HfO₂, less this stack's.", "check_against_measurements": "This method missed its check: for six elements, differences between mean shifts were 0.32 V off, where 0.25 was allowed and predicting no change gives 0.44. That supports a large change's direction, and not its size. The other quantities are unchecked. Measured with Al alone, in other stacks: +40 mV for each 10¹⁴/cm² (Suarez-Segovia et al., IEEE Electron Device Letters), and +0.12 V for 0.56 nm of its oxide (Zheng et al., IEEE Transactions on Electron Devices, 2022). No measured shift was compared for Ra.", "limits": "There is no silicon channel, gate metal or fixed charge, and the layer was put at the interface by hand. The potentials have no explicit long-range electrostatics. PET-MAD's energies favour large dipoles more than r²SCAN's do, so it probably exaggerates differences between layers. The slab's free faces can set its gap. The melt's height is fixed by an assumed volume for each oxide, which the added thickness mostly repeats.", "note": "This is one small glass. Its step scatters from glass to glass by 0.6 to 1.2 V, depending on the layer, so only the mean of many is a prediction. A state's shares are as the DFT code divides it among the atoms, and another division would give other shares.", "zero_of_the_shifts": "The blank only adds HfO₂ to HfO₂, which should shift nothing, yet its vacuum step lies 0.26 ± 0.05 V from that of the stack with no layer, for an unknown cause. So the zero of these shifts is unsure by about that much, and those from the blank were mostly more negative than the measured ones.", "threshold_shift_of_all_cells_V": {"mean": -0.494, "standard_error": 0.077, "cells": 127, "mean_from_the_stack_with_no_layer": -0.227}, "r2SCAN": {"vacuum_step_hafnia_less_silica_eV": -0.744, "slab_gap_eV": 4.001, "highest_filled_state_shares": {"O": 0.95, "Si": 0.0, "Hf": 0.04, "Al": 0.0, "Ra": 0.0}, "lowest_empty_state_shares": {"O": 0.62, "Si": 0.31, "Hf": 0.02, "Al": 0.02, "Ra": 0.02}, "threshold_shift_V": -0.004, "largest_force_left_eV_per_angstrom": 0.108, "dopants": {"Al": {"effective_coordination_number": 3.95, "oxygen_bond_angstrom": 1.766, "share_of_its_oxygens_on_Si": 0.56, "share_of_its_oxygens_on_Hf": 0.56}, "Ra": {"effective_coordination_number": 6.48, "oxygen_bond_angstrom": 2.832, "share_of_its_oxygens_on_Si": 0.04, "share_of_its_oxygens_on_Hf": 0.96}}, "Si_O_Si_bridges": 42, "oxygens_on_one_Si": 11, "O_O_bonds": 0}, "structure_from_the_learned_potentials": {"cell_angstrom": [10.5, 10.5, 29.0], "elements": "O Si Si O Si Si O O O O O O O O Si Si O Si O O Si O Si O O O O O O O O O Si Si Si Si O Si O O O O O O O O O Si Si Si O O Si O Si Si Si O O Si O Si O O O O O O O O Si O O O O Hf O Hf Hf O O Hf O O Hf O O O O O O O O O Hf O O O O Hf Hf O Hf Hf Hf O O Hf O Hf O O Hf Hf Hf O Hf O Hf Hf O Hf O O O O O O O O O O O O Hf O O Hf O O Hf Hf O O O O O Al Ra Ra Al O O O Al O Ra O O Al O Ra", "tags": "001111010100100111101010100001111000001110011111100001000101111000001001212112212111211222221112121212211222212222211212111111122121111222211212111111111111111111", "positions_angstrom": [[3.792, 8.636, 7.64], [7.759, 6.128, 5.906], [9.135, 0.985, 9.227], [5.115, 0.142, 11.656], [10.456, 8.749, 8.859], [1.94, 9.555, 11.162], [2.529, 9.743, 5.71], [4.342, 4.945, 9.872], [0.84, 8.974, 7.514], [9.684, 7.346, 8.951], [9.82, 1.981, 8.042], [0.315, 0.647, 6.022], [1.016, 8.783, 10.102], [5.934, 2.507, 5.616], [5.158, 8.145, 8.381], [4.911, 1.343, 12.72], [1.148, 2.813, 12.163], [3.084, 1.252, 9.068], [4.743, 1.303, 19.758], [5.305, 6.587, 7.998], [9.939, 9.8, 13.162], [7.894, 6.068, 7.518], [5.184, 3.96, 10.854], [7.062, 10.428, 5.57], [5.845, 4.633, 12.103], [6.581, 5.103, 5.458], [7.075, 1.338, 7.768], [5.059, 8.904, 5.333], [7.426, 7.683, 5.498], [5.085, 8.605, 9.904], [3.243, 8.767, 11.785], [6.006, 2.962, 9.93], [9.047, 5.042, 11.437], [0.003, 4.905, 6.045], [1.467, 10.311, 6.795], [2.9, 5.617, 5.84], [6.392, 8.9, 7.638], [5.436, 4.038, 5.924], [2.575, 4.637, 11.872], [5.915, 8.204, 12.304], [7.594, 1.079, 9.945], [0.161, 3.307, 5.892], [8.515, 2.015, 5.719], [8.926, 3.511, 12.014], [0.93, 9.865, 12.436], [10.155, 1.272, 10.434], [2.59, 2.721, 9.718], [1.153, 4.586, 12.715], [6.226, 1.599, 9.088], [7.073, 1.446, 6.15], [10.377, 5.223, 7.644], [4.625, 1.343, 8.348], [3.629, 8.592, 6.004], [8.832, 5.002, 9.818], [6.535, 8.962, 5.999], [9.963, 1.967, 6.422], [4.356, 5.309, 8.263], [10.071, 9.39, 14.734], [9.2, 5.596, 5.324], [2.556, 3.112, 11.278], [2.695, 0.31, 10.372], [4.851, 9.011, 11.462], [9.344, 9.926, 8.828], [1.372, 5.433, 5.372], [4.016, 4.548, 5.252], [2.956, 5.472, 7.465], [5.168, 4.098, 7.539], [2.117, 0.875, 7.869], [8.785, 8.913, 12.512], [3.246, 7.139, 5.432], [9.157, 5.873, 8.497], [4.12, 2.642, 11.73], [4.37, 7.561, 23.748], [4.075, 1.05, 14.028], [0.872, 10.375, 23.703], [6.143, 10.243, 19.589], [9.586, 2.947, 18.433], [0.872, 3.755, 22.213], [4.372, 9.007, 22.226], [4.866, 3.898, 14.742], [6.124, 5.17, 21.731], [2.532, 4.807, 19.319], [8.852, 6.488, 19.102], [7.481, 1.269, 19.613], [4.371, 3.754, 22.215], [0.117, 5.404, 11.809], [0.919, 3.816, 20.204], [6.124, 10.42, 21.741], [0.871, 5.121, 23.688], [7.869, 10.374, 23.702], [7.874, 5.122, 23.688], [2.622, 5.169, 21.732], [6.786, 0.555, 15.34], [7.229, 7.203, 14.396], [9.737, 1.388, 19.573], [7.869, 2.317, 23.744], [0.723, 5.299, 18.224], [7.869, 7.562, 23.746], [7.4, 8.663, 16.8], [6.12, 6.417, 23.318], [4.904, 4.629, 16.525], [4.369, 2.315, 23.746], [0.872, 9.009, 22.228], [8.05, 1.761, 14.517], [5.964, 7.642, 15.811], [2.622, 2.64, 21.93], [9.622, 7.894, 21.936], [7.871, 9.008, 22.227], [9.62, 10.421, 21.746], [6.099, 2.861, 19.498], [6.12, 7.894, 21.935], [2.621, 10.421, 21.743], [9.62, 6.416, 23.318], [9.62, 1.173, 23.327], [2.621, 6.416, 23.318], [6.559, 5.912, 16.831], [9.738, 4.706, 19.473], [0.871, 2.317, 23.742], [8.997, 9.769, 16.47], [6.121, 1.17, 23.325], [3.21, 1.166, 16.925], [9.619, 8.311, 19.203], [4.371, 9.006, 20.129], [1.219, 1.205, 19.223], [0.904, 8.471, 20.122], [9.453, 0.959, 13.13], [4.546, 9.063, 15.37], [9.62, 2.642, 21.932], [4.375, 10.373, 23.7], [7.763, 3.975, 20.102], [4.372, 5.12, 23.688], [5.343, 10.23, 17.788], [5.992, 3.313, 17.636], [10.072, 8.202, 17.237], [3.063, 0.546, 18.811], [9.622, 5.169, 21.73], [6.119, 2.641, 21.932], [7.87, 3.756, 22.213], [2.622, 7.895, 21.936], [4.423, 4.005, 20.048], [4.857, 0.378, 15.924], [2.621, 1.172, 23.326], [4.259, 6.516, 16.089], [0.871, 7.561, 23.747], [8.141, 6.154, 12.101], [7.736, 8.906, 20.04], [3.197, 4.198, 17.529], [9.949, 2.123, 11.858], [8.938, 5.752, 15.816], [1.212, 2.77, 16.302], [2.693, 8.223, 19.747], [2.572, 9.231, 18.28], [7.66, 3.7, 14.611], [6.317, 2.098, 13.036], [6.179, 3.829, 13.626], [9.314, 1.278, 15.924], [2.122, 7.909, 16.06], [9.416, 10.313, 18.42], [3.172, 6.635, 19.268], [7.532, 7.667, 12.716], [0.989, 4.639, 14.27], [6.105, 6.517, 19.466]]}, "structure_after_r2SCAN": {"cell_angstrom": [10.5, 10.5, 29.0], "elements": "O Si Si O Si Si O O O O O O O O Si Si O Si O O Si O Si O O O O O O O O O Si Si Si Si O Si O O O O O O O O O Si Si Si O O Si O Si Si Si O O Si O Si O O O O O O O O Si O O O O Hf O Hf Hf O O Hf O O Hf O O O O O O O O O Hf O O O O Hf Hf O Hf Hf Hf O O Hf O Hf O O Hf Hf Hf O Hf O Hf Hf O Hf O O O O O O O O O O O O Hf O O Hf O O Hf Hf O O O O O Al Ra Ra Al O O O Al O Ra O O Al O Ra", "tags": "001111010100100111101010100001111000001110011111100001000101111000001001212112212111211222221112121212211222212222211212111111122121111222211212111111111111111111", "positions_angstrom": [[3.792, 8.636, 7.64], [7.759, 6.128, 5.906], [9.164, 0.991, 9.244], [5.214, 0.314, 11.459], [10.499, 8.744, 8.892], [2.007, 9.641, 11.138], [2.529, 9.743, 5.71], [4.358, 4.962, 9.852], [0.84, 8.974, 7.514], [9.719, 7.338, 8.96], [9.82, 1.981, 8.042], [0.315, 0.647, 6.022], [1.106, 8.798, 10.095], [5.934, 2.507, 5.616], [5.158, 8.145, 8.381], [5.068, 1.488, 12.585], [1.224, 2.971, 12.078], [3.093, 1.309, 9.045], [4.989, 1.815, 19.652], [5.305, 6.587, 7.998], [9.992, 9.968, 13.036], [7.894, 6.068, 7.518], [5.272, 4.02, 10.81], [7.062, 10.428, 5.57], [5.966, 4.77, 11.992], [6.581, 5.103, 5.458], [7.075, 1.338, 7.768], [5.059, 8.904, 5.333], [7.426, 7.683, 5.498], [5.115, 8.629, 9.887], [3.337, 8.903, 11.758], [6.059, 3.002, 9.876], [9.087, 5.155, 11.387], [0.003, 4.905, 6.045], [1.467, 10.311, 6.795], [2.9, 5.617, 5.84], [6.392, 8.9, 7.638], [5.436, 4.038, 5.924], [2.636, 4.799, 11.768], [6.025, 8.427, 12.283], [7.626, 1.087, 9.939], [0.161, 3.307, 5.892], [8.515, 2.015, 5.719], [9.018, 3.635, 12.003], [1.01, 10.02, 12.374], [10.22, 1.353, 10.39], [2.624, 2.799, 9.656], [1.202, 4.776, 12.586], [6.242, 1.598, 9.1], [7.073, 1.446, 6.15], [10.377, 5.223, 7.644], [4.625, 1.343, 8.348], [3.629, 8.592, 6.004], [8.787, 5.0, 9.787], [6.535, 8.962, 5.999], [9.963, 1.967, 6.422], [4.356, 5.309, 8.263], [10.065, 9.562, 14.598], [9.2, 5.596, 5.324], [2.627, 3.269, 11.198], [2.72, 0.399, 10.35], [4.932, 9.159, 11.412], [9.391, 9.925, 8.884], [1.372, 5.433, 5.372], [4.016, 4.548, 5.252], [2.956, 5.472, 7.465], [5.168, 4.098, 7.539], [2.117, 0.875, 7.869], [8.919, 9.07, 12.274], [3.246, 7.139, 5.432], [9.157, 5.873, 8.497], [4.198, 2.799, 11.651], [4.622, 8.089, 23.618], [4.244, 1.141, 13.869], [1.124, 10.903, 23.573], [6.395, 10.753, 19.477], [9.803, 3.404, 18.33], [1.124, 4.283, 22.083], [4.624, 9.535, 22.096], [5.018, 3.966, 14.66], [6.376, 5.698, 21.601], [2.801, 5.325, 19.185], [9.116, 6.957, 18.971], [7.729, 1.78, 19.528], [4.623, 4.282, 22.085], [0.182, 5.519, 11.598], [1.192, 4.375, 20.074], [6.376, 10.948, 21.611], [1.123, 5.649, 23.558], [8.121, 10.903, 23.572], [8.126, 5.65, 23.558], [2.874, 5.697, 21.602], [7.038, 0.826, 15.254], [7.474, 7.514, 14.298], [9.941, 1.813, 19.433], [8.121, 2.845, 23.614], [0.936, 5.751, 18.016], [8.121, 8.09, 23.616], [7.55, 8.948, 16.724], [6.372, 6.945, 23.188], [5.091, 4.936, 16.346], [4.621, 2.843, 23.616], [1.124, 9.537, 22.098], [8.249, 2.066, 14.403], [6.124, 7.914, 15.637], [2.874, 3.168, 21.801], [9.874, 8.422, 21.806], [8.123, 9.536, 22.097], [9.872, 10.949, 21.616], [6.336, 3.365, 19.366], [6.372, 8.422, 21.805], [2.873, 10.949, 21.614], [9.872, 6.944, 23.188], [9.872, 1.702, 23.197], [2.873, 6.945, 23.188], [6.644, 6.282, 16.773], [9.98, 5.177, 19.346], [1.123, 2.845, 23.613], [9.098, 10.118, 16.338], [6.373, 1.698, 23.195], [3.473, 1.661, 16.788], [9.851, 8.79, 19.089], [4.614, 9.512, 20.003], [1.442, 1.7, 19.055], [1.153, 8.973, 19.988], [9.52, 1.104, 13.004], [4.713, 9.387, 15.483], [9.872, 3.17, 21.802], [4.627, 10.901, 23.57], [8.005, 4.495, 19.965], [4.624, 5.649, 23.558], [5.619, 10.775, 17.693], [6.208, 3.648, 17.489], [10.274, 8.65, 17.135], [3.314, 1.058, 18.655], [9.874, 5.697, 21.6], [6.371, 3.17, 21.802], [8.122, 4.284, 22.084], [2.874, 8.423, 21.806], [4.67, 4.541, 19.912], [5.052, 0.74, 15.827], [2.873, 1.7, 23.196], [4.48, 6.712, 15.57], [1.123, 8.089, 23.617], [8.22, 6.32, 11.998], [7.997, 9.411, 19.933], [3.429, 4.658, 17.425], [10.048, 2.262, 11.777], [9.164, 6.183, 15.872], [1.33, 3.235, 16.367], [2.948, 8.756, 19.605], [2.817, 9.748, 18.144], [7.788, 3.986, 14.506], [6.449, 2.276, 12.885], [6.314, 4.003, 13.532], [9.561, 1.61, 15.75], [2.331, 8.074, 16.129], [9.585, 10.769, 18.265], [3.374, 7.173, 19.038], [7.668, 7.861, 12.603], [1.009, 4.928, 14.125], [6.378, 7.058, 19.351]]}, "run_times": ["melt and quench of 2 cells with the learned potential PET-MAD, 64 runs (162 atoms): 1,942 to 4,843 s each on 4 vCPUs (AMD EPYC, Intel Xeon).", "r²SCAN relaxation, 128 runs (162 atoms): 213 to 3,487 s each on 16 vCPUs (AMD EPYC, Intel Xeon).", "HSE06 single point, 4 runs (162 atoms): 489 to 642 s each on 16 vCPUs (AMD EPYC)."]}